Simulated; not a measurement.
{"formula": "La3CuZn", "space_group": "Cmcm", "property": "relaxed structure and formation energy", "method": {"name": "r²SCAN", "program": "dft", "known_error": "On alloys and other crystals with few anions or none in our tests, it missed measured formation enthalpies by 0.05 eV per atom and volumes by 1.5% on average. Its competing phases and elements may have used any of our builds. Put on one zero, their energies agreed within 0.13 meV per atom in nine of ten, but about one magnetic run in fifty ended in another state."}, "notes": ["A learned potential took the relaxation's first steps, and DFT finished it. No distortion of lower symmetry was looked for, except any that an order of spins or orbitals brings, so the crystal may be unstable against one.", "The hull is built from a list of measured and predicted phases of these elements, in the same method. Most of those were relaxed by a learned potential and then loosely by DFT, which in a few left the potential's cell as it was.", "In our tests the cohesive energies of 22 transition metals missed by 0.4 eV per atom on average, and a compound carries its elements' errors in proportion.", "The states at the Fermi level are averaged over about 0.1 eV.", "A label such as La1 counts that element's sites, in the structure's order.", "The formation energy is relative to double hcp La, fcc Cu and hcp Zn.", "Our list of phases has no other structure of this formula, so none was compared."], "caution": "Some of these results are doubtful; see the notes after them.", "structure": {"cell": {"a": 5.303, "b": 19.884, "c": 5.295}, "sites": [["La", "4c", 0, 0.0685, 0.25], ["La", "4c", 0, 0.2492, 0.25], ["La", "4c", 0, 0.4292, 0.25], ["Cu", "4c", 0, 0.6566, 0.25], ["Zn", "4c", 0, 0.8437, 0.25]], "relaxed_in": "r²SCAN", "before_relaxation": {"source": "a calculated one from the Alexandria database", "space_group": "Cmcm", "cell": {"a": 5.307, "b": 19.725, "c": 5.309}, "sites": [["La", "4c", 0, 0.0665, 0.25], ["La", "4c", 0, 0.2492, 0.25], ["La", "4c", 0, 0.4309, 0.25], ["Cu", "4c", 0, 0.6574, 0.25], ["Zn", "4c", 0, 0.8443, 0.25]]}}, "values": {"formation_energy_eV_per_atom": -0.17, "energy_above_hull_meV_per_atom": 39, "cohesive_energy_eV_per_atom": 3.6, "band_gap_eV": 0.0, "states_at_fermi_level_per_eV_per_atom": 0.93, "unenhanced_sommerfeld_coefficient_mJ_per_K2_per_mol_of_atoms": 2.18, "density_g_per_cm3": 6.49, "volume_Å3_per_atom": 27.92, "magnetic_order": "antiferromagnetic", "kind_of_order_is_decided_in_this_method": true, "net_moment_μB_per_formula_unit": 0.0, "dimensions_of_bonding": 3, "is_polar": false, "nearest_neighbours_Å": {"La–Cu": 3.15, "La–Zn": 3.15}, "neighbours": {"La1": "2 Zn at 3.17 Å, 2 Cu at 3.18 Å and 9 La at 3.59 to 3.84 Å", "La2": "4 Zn (2 at 3.23 and 2 at 3.25 Å), 4 Cu (2 at 3.23 and 2 at 3.24 Å) and 6 La (1 at 3.58, 1 at 3.59 and 4 at 3.75 Å)", "La3": "2 Cu at 3.15 Å, 2 Zn at 3.15 Å and 9 La at 3.58 to 3.87 Å", "Cu": "8 La at 3.15 to 3.24 Å", "Zn": "8 La at 3.15 to 3.25 Å"}, "shortest_distances_of_other_pairs_Å": {"Cu–Zn": 3.72}, "lowest_mixture_of_other_formulas": [{"formula": "La2Zn", "space_group": "I4/mmm", "share_of_atoms": 0.6, "formation_energy_eV_per_atom": -0.242, "structure_is_by_analogy": true}, {"formula": "LaCu", "space_group": "Pnma", "share_of_atoms": 0.4, "formation_energy_eV_per_atom": -0.162, "structure_is_from": "the Materials Project"}], "energy_above_that_mixture_meV_per_atom": 39}, "notes_on_the_results": {"notes": ["The relaxed crystal is itself among the listed phases, one from Alexandria.", "DFT often gives a metal weak moments that the real one lacks, so this one's may not be real."]}, "run_times": {"relaxation_and_ground_state": ["The learned potential PET-MAD, first guess at the structure, which DFT may not use (10 atoms): 10 s on 4 vCPUs (AMD EPYC).", "r²SCAN single point, 9 runs (10 atoms): from 12 s (128 k-points, light settings) to 2.3 min (128 k-points, spin-polarised, light settings) on 4 vCPUs (AMD EPYC), summing to 7.6 min.", "r²SCAN single point, 18 runs (spin-polarised): from 13 s (10 atoms, 192 k-points, light settings) to 3.6 min (20 atoms, 96 k-points, light settings) on 16 vCPUs (AMD EPYC), summing to 21 min.", "r²SCAN relaxation (10 atoms, 189 k-points, spin-polarised, 6 steps): 48 s on 16 vCPUs (AMD EPYC).", "r²SCAN single point with band energies (20 atoms, 168 k-points, bands at 118 k-points, spin-polarised): 2.0 min on 16 vCPUs (AMD EPYC).", "Together these used 6.8 vCPU-hours."]}}